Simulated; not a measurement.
{"step": "Al(C2H5)3Cl* → Al(C2H5)2Cl* + C2H5*", "face": "θ-CuAl₂(101)", "about": "Part of a network of reactions for the thermal atomic layer deposition of CuAl2 on itself. The slab was cut from the crystal at rev-vdW-DF2's lattice (a = 6.044, c = 4.870 Å), and is 6.3 Å thick, with its lowest 42% of atoms held and Al and Cu outermost. In rev-vdW-DF2 its surface energy is 20% above that of the lowest face that was tried, (001), at chemical potentials midway between those of the film's equilibria with its two neighbouring solids. In rev-vdW-DF2's tests of this slab with Cl, CO and an adatom, a finer k-mesh than the energies' moved an energy of adsorption by up to 0.03 eV (2.5%), a wider cell (where the site was the same) by 0.01 eV (1.1%), and more held layers by 0.11 eV (10.4%), where the percentages are of those energies' mean size. By rev-vdW-DF2's static energies this ending would take up more Al even at the film's Al-poor limit, so a lone fragment here binds to a face that would probably be partly covered. The film is taken to be this form of the crystal, though it may grow in another, or be amorphous.", "method": "Plane-wave PAW DFT in our DFT code. rev-vdW-DF2 made the structures and vibrations, from starts that learned potentials proposed, and r²SCAN+rVV10, optB88-vdW and RPBE are single points on those structures. optB88-vdW is close kin to rev-vdW-DF2, so their agreement shows little, and RPBE has no dispersion, so it binds large fragments too weakly. A star marks what is adsorbed. Each fragment is alone in its cell on a clean face, where a film that grows is crowded and rough. Energies are electronic, with no zero-point energy unless they say so. The slab is Al48Cu24, with its lowest 30 atoms held, in a cell of 1.41 nm² by 27.5 Å, with a dipole correction. Its k-mesh is 2×2 shifted for structures and 3×3 shifted for energies, which are extrapolated from a Gaussian smearing of 0.2 eV. Each energy had a search for lower electronic states. rev-vdW-DF2's also tested for a magnet, and the other methods have spin only where it found one. Wavenumbers are with the slab held still, so by the reduced mass the stretch of a bond to one of its atoms is too low, by up to about half where that atom is much the lighter. Reactants and products are each at their lowest found, and apart, from runs that aren't among those timed here. Atoms count as bonded within 1.22 times the sum of their covalent radii plus 0.1 Å, and hollows of different stacking aren't told apart.", "search": "The learned potential PET-MAD began 18 scans and 40 guesses with the bonds half made, and refined the lowest, which it also tried at 24 other places. Another learned potential climbed from 32 copies of the lowest tops. DFT tried 2 of the lowest paths, and a lower one may exist. Moves between sites and conformers are taken to be faster than the step. One calculator jumped between all these structures, which is the likely cause of any warning on its trajectory's energy.", "known_errors": ["Against 15 barriers of small molecules on Ru, Rh, Ir and NiAl, derived from measurements (three are those of functionals that match molecular beams, one of them RPBE), the mean absolute error was 0.41 eV (46% of the mean size) in rev-vdW-DF2, 0.50 (55%) in r²SCAN+rVV10, 0.35 (39%) in optB88-vdW and 0.16 (18%) in RPBE. On average rev-vdW-DF2 put the 7 from the gas 0.56 eV (77%) too low, the 5 splittings on the surface 0.29 eV (31%) too low and the 3 recombinations 0.28 eV (22%) too high. In rev-vdW-DF2, 29 differences between them of over 0.2 eV (0.87 on average) were 58% off, and 86% had the right sign. So rev-vdW-DF2 missed our pass mark (0.2 eV and 25%, with differences under 50% off and 85% right in sign). RPBE met it. Trends between faces are barely tested. No measured case had a halogen, a precursor or a large ligand, or was on Mo or a silicide.", "In all 26 whole reactions that were checked against tabulated enthalpies (of metal halides, carbonyls and RuO₄), all four methods put the way from the gaseous precursor to the film too far uphill, by a mean 1.6 to 1.9 eV a molecule (47% to 57% of the mean size). Their spread doesn't show this error, and how it's shared among the steps is unknown.", "A random 162 steps were searched again on PET-MAD alone, about three times as hard and from another seed. In rev-vdW-DF2 its top was over 0.1 eV lower (about 14% of a typical barrier) in 24, and that much higher in 11. Only 10 of the lower ones were converged saddles that lead to the products, and those were at most 0.5 eV lower.", "As a test of the program alone, VASP made r²SCAN+rVV10 single points on the same structures for 1099 steps of smaller fragments without spin. Its barriers differed from our DFT code's by a mean 0.004 eV (0.6% of their mean size), and by at most 0.03."], "outcome": "On the lowest proposed path DFT couldn't converge this step's saddle, so the barrier is only an estimate, which may be too high or too low. The top is no stationary point: DFT relaxed it with its reacting coordinates held where PET-MAD's path was highest, and with springs on any other bond within the adsorbate that was about to part. ", "reaction_energy_eV": {"rev-vdW-DF2": -0.8, "r²SCAN+rVV10": -1.04, "optB88-vdW": -0.74, "RPBE": -0.71, "range": "0.33 eV, 40% of their mean size (0.30 eV without RPBE)", "signs": "agree"}, "in_rev-vdW-DF2": {"apart": {"Al(C2H5)3Cl*": "Cl to 1 Al", "Al(C2H5)2Cl*": "Al to 1 Al and 1 Cu; Cl to 1 Al", "C2H5*": "C to 1 Al"}, "at_the_top": {"bonds_to_the_slab_Å": {"C9–Al(s)": [2.01]}, "own_bonds_Å": {"Al1–C2": 1.96, "C2–C5": 1.54, "C9–C12": 1.53, "Al1–C16": 1.96, "C16–C19": 1.54, "Al1–Cl23": 2.18}, "bader_charge_e": -0.76, "bader_charges_e": {"Al1": 2.22, "C2": -0.69, "C5": 0.04, "C9": -0.63, "C12": 0.03, "C16": -0.7, "C19": 0.03, "Cl23": -0.84}, "work_function_eV": {"clean": 4.6, "with_it": 4.04}, "largest_move_of_a_slab_atom_Å": 0.16, "wavenumbers_cm-1": "20i 24 27 37 51 55 57 77 90 92 101 114 119 138 193 197 223 236 246 312 383 437 519 597 611 614 652 886 900 907 916 939 943 980 986 988 1121 1179 1184 1200 1212 1215 1357 1365 1367 1384 1390 1392 1431 1441 1441 1447 1452 1456 2849 2874 2908 2908 2921 2925 2935 2947 2950 2966 2974 2979 2980 2988 2998", "structure_Å": "Al1 0.00 0.00 3.71; C2 0.57 -1.53 4.79; H3 -0.31 -2.16 4.99; H4 0.86 -1.13 5.79; C5 1.73 -2.36 4.21; H6 2.62 -1.75 4.04; H7 2.01 -3.19 4.88; H8 1.46 -2.81 3.24; C9 -1.47 -2.62 1.91; H10 -0.44 -2.21 1.94; H11 -2.13 -1.87 2.39; C12 -1.54 -3.95 2.65; H13 -0.83 -4.69 2.24; H14 -2.55 -4.40 2.57; H15 -1.32 -3.84 3.73; C16 -1.75 0.84 3.41; H17 -2.08 0.51 2.41; H18 -2.47 0.39 4.11; C19 -1.79 2.38 3.47; H20 -2.79 2.76 3.23; H21 -1.53 2.75 4.48; H22 -1.09 2.83 2.76; Cl23 1.68 1.06 2.81; Al(s) -1.98 -2.57 -0.03"}}, "run_times": ["a search for a fragment's poses with the learned potential PET-MAD (95 atoms): 753 s on 16 vCPUs (AMD EPYC).", "a search for a step's saddles with the learned potential PET-MAD (95 atoms): 1,956 s on 16 vCPUs (Intel Xeon).", "rev-vdW-DF2 search for a saddle and its ends in our DFT code, with the learned potential PET-MAD choosing the steps, 2 runs (95 atoms): 397 to 1,546 s each on 16 vCPUs (AMD EPYC, Intel Xeon).", "rev-vdW-DF2 relaxation of a slab in our DFT code (72 atoms): 53 s on 16 vCPUs (Intel Xeon).", "rev-vdW-DF2 single point on a slab in our DFT code, with a search for lower electronic states, 3 runs (72 to 95 atoms): 17 to 885 s each on 16 vCPUs (AMD EPYC, Intel Xeon).", "r²SCAN+rVV10 single point on a slab in our DFT code, with a search for lower electronic states, 2 runs (72 to 95 atoms): 193 to 266 s each on 16 vCPUs (AMD EPYC, Intel Xeon).", "optB88-vdW single point on a slab in our DFT code, with a search for lower electronic states, 2 runs (72 to 95 atoms): 40 to 60 s each on 16 vCPUs (AMD EPYC).", "RPBE single point on a slab in our DFT code, with a search for lower electronic states, 2 runs (72 to 95 atoms): 36 to 37 s each on 16 vCPUs (AMD EPYC).", "searches for saddles and their ends with a learned potential, and not DFT (95 atoms): 17 s on one shared H100.", "rev-vdW-DF2 force constants of an adsorbate by finite differences in our DFT code, 4 runs (95 atoms): 503 to 4,059 s each on 16 vCPUs (AMD EPYC, Intel Xeon)."]}